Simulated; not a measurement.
{"formula": "CdCr2S4", "space_group": "Fd-3m", "property": "the electronic and static permittivities, Born charges and optical vibrations at Γ", "method": {"name": "a repeat of the dielectric response, starting from the crystal as relaxed in r²SCAN", "program": "VASP 6.6.1", "run_in": "PBEsol+U", "the_first_calculation_was_run_in": "PBEsol+U", "as_run": ["VASP calculated the response to a field by perturbation theory, and the vibrations at Γ from displacements in PBEsol+U, for the crystal as our DFT code relaxed it, in its magnetic order."], "by_quantity": ["birefringence: PBEsol+U, of the electrons alone, at long wavelengths, on the crystal relaxed again in that; in size", "electronic permittivity, static permittivity: PBEsol+U, on the crystal relaxed again in that", "refractive index: PBEsol+U, of the electrons alone, at long wavelengths, on the crystal relaxed again in that"], "the_first_calculation_in_general": "Perturbation theory gives the electronic permittivity and Born charges, without dispersion corrections. Where it can't take the ground state's functional, the crystal is relaxed in another. Harmonic vibrations give the ions' part. Against measurements, r²SCAN's electronic permittivity was typically 5% off (HSE06's 2%), at worst 31% high or 66% low, and the top frequency 3%. Across 120 crystals, r²SCAN's static permittivity was typically 4% off below 20, and 21% above. Our DFT code gives the electrons' response and force constants. A repeat uses VASP. Our own scripts take slopes where VASP gives only forces or Berry phases, impose symmetry and sum rules, find the modes, and apply Gonze and Lee's formulas.", "caveats": ["VASP's response to a field is on a fixed k-mesh, and unlike our DFT code's has no test of its own error."]}, "notes": ["VASP calculated the response to a field by perturbation theory, and the vibrations at Γ from displacements in PBEsol+U, for the crystal as our DFT code relaxed it, in its magnetic order.", "VASP's response to a field is on a fixed k-mesh, and unlike our DFT code's has no test of its own error."], "values": {"electronic_permittivity": 8.91, "static_permittivity": 11.5, "refractive_index": 2.984, "birefringence": 0, "lowest_optical_vibration_at_Γ_in_cm⁻¹": 95, "highest_vibration_at_Γ_without_the_longitudinal_shift_in_cm⁻¹": 378, "highest_vibration_at_Γ_with_the_longitudinal_shift_in_cm⁻¹": 383}, "structure": {"origin_choice": 2, "cell": {"a": 10.284}, "sites": [["Cd", "8a", 0.125, 0.125, 0.125], ["Cr", "16d", 0.5, 0.5, 0.5], ["S", "32e", 0.2652, 0.2652, 0.2652]], "relaxed_in": "r²SCAN", "starting_structure": "a measured one from the Crystallography Open Database"}, "notes_on_the_results": {"notes": ["Electronic permittivity ε∞, with the ions held: 8.91. Well below the gap and above the vibrations, the mean gives a refractive index of 2.984.", "Born charges in e, as means over directions: Cd +2.23, Cr +2.07 (principal values +1.33, +1.33 and +3.57), S −1.59.", "Static permittivity, with the ions free and the cell held: 11.5. Of the 2.55 that the ions add to the mean, 1.40 comes from the vibration at 330 cm⁻¹ (kinetic energy 53% Cr and 47% S), 0.68 from that at 100 cm⁻¹ (52% Cd, 25% S and 23% Cr) and 0.29 from that at 372 cm⁻¹ (63% S and 35% Cr). The polar vibrations' mean frequency, weighted by what each adds and taken over inverse squares, is 172 cm⁻¹.", "Optical vibrations at Γ, without the longitudinal shift, in cm⁻¹: 95 (×3), 100* (×3), 124 (×3), 199 (×2), 235 (×3), 240* (×3), 253 (×2), 272 (×3), 300, 305 (×2), 309 (×3), 330* (×3), 335 (×3), 372* (×3), 378, 378. Those marked * are infrared-active. The lowest one's kinetic energy is 92% Cd, and the highest one's 79% S and 21% Cr. With the field that a long polar wave brings, the highest frequency in any direction is 383 cm⁻¹, and that vibration's kinetic energy is 62% S and 36% Cr."]}, "run_times": {"this_calculation": ["VASP, PBEsol+U DFPT permittivity and Born charges with their ground state (14 atoms, 7×7×7 k-mesh, spin-polarised): 70 min on 32 vCPUs (AMD EPYC).", "VASP, PBEsol+U forces in one displaced cell for Γ phonons, 4 runs (14 atoms, 5×5×5 k-mesh, spin-polarised): 2.4 to 6.3 min each on 16 vCPUs (AMD EPYC), summing to 19 min.", "Together these used 43 vCPU-hours."]}}